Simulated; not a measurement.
{"formula": "ZrV4Ru5", "space_group": "P4/mmm", "property": "altermagnetism and spin splitting", "method": {"name": "r²SCAN", "program": "dft", "known_error": "Its classing of a given order agreed with a second analysis for all 137 antiferromagnets in our tests, so it is as sure as the calculated order and structure."}, "notes": ["The remaining notes are on the crystal's structure and ground state.", "r²SCAN can give a metal moments that are too large, or that the real one lacks, and can choose the wrong order."], "caution": "The crystal's structure or ground state is in some doubt; see the notes after the results.", "structure": {"cell": {"a": 2.978, "c": 16.047}, "sites": [["Zr", "1a", 0, 0, 0], ["V", "2g", 0, 0, 0.2131], ["V", "2g", 0, 0, 0.405], ["Ru", "1d", 0.5, 0.5, 0.5], ["Ru", "2h", 0.5, 0.5, 0.1311], ["Ru", "2h", 0.5, 0.5, 0.3139]], "relaxed_in": "r²SCAN", "starting_structure": "a calculated one from the Alexandria database"}, "values": {"is_altermagnet": false, "largest_spin_moment_within_a_sphere_μB": 0.58}, "ground_state": {"method": "r²SCAN", "program": "dft", "energy_above_hull_meV_per_atom": 45, "magnetic_order": "antiferromagnetic", "kind_of_order_is_decided_in_this_method": false}, "notes_on_the_results": {"notes": ["In the calculated order, spins are parallel out to 12.65 Å, and opposed in 1/5 of the V2–V2 pairs at 13.00 Å and in none at 13.32 Å. That leaves out the V atoms with smaller moments. An element's sites are numbered as they come in the structure. The real crystal's pattern can be another.", "It isn't an altermagnet, since a translation takes one spin's atoms to the other's, which makes the two spins' bands the same at every k-point. None of the orders that were searched is one.", "The remaining notes are on the crystal's structure and ground state.", "The magnetic order is undecided, since the lowest states are too close to rank with confidence."]}}